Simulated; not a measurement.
{"formula": "Sc2NiRh", "space_group": "P4/mmm", "property": "relaxed structure and formation energy", "method": {"name": "r²SCAN", "program": "dft", "known_error": "On alloys and other crystals with few anions or none in our tests, it missed measured formation enthalpies by 0.05 eV per atom and volumes by 1.5% on average. Its competing phases and elements may have used any of our builds. Put on one zero, their energies agreed within 0.13 meV per atom in nine of ten, but about one magnetic run in fifty ended in another state."}, "notes": ["A learned potential took the relaxation's first steps, and DFT finished it. No distortion of lower symmetry was looked for, except any that an order of spins or orbitals brings, so the crystal may be unstable against one.", "The hull is built from a list of measured and predicted phases of these elements, in the same method. Most of those were relaxed by a learned potential and then loosely by DFT, which in a few left the potential's cell as it was.", "In our tests the cohesive energies of 22 transition metals missed by 0.4 eV per atom on average, and a compound carries its elements' errors in proportion.", "The states at the Fermi level are averaged over about 0.1 eV.", "The formation energy is relative to hcp Sc (ferromagnetic in r²SCAN, unlike the real metal; the moments lower that metal by about 40 meV per Sc atom), ferromagnetic fcc Ni and fcc Rh."], "values": {"formation_energy_eV_per_atom": -0.76, "energy_above_hull_meV_per_atom": 10, "cohesive_energy_eV_per_atom": 5.3, "band_gap_eV": 0.0, "states_at_fermi_level_per_eV_per_atom": 0.51, "unenhanced_sommerfeld_coefficient_mJ_per_K2_per_mol_of_atoms": 1.19, "density_g_per_cm3": 6.49, "volume_Å3_per_atom": 16.09, "magnetic_order": "none", "dimensions_of_bonding": 3, "is_polar": false, "nearest_neighbours_Å": {"Sc–Ni": 2.74, "Sc–Rh": 2.77}, "neighbours": {"Sc": "4 Ni at 2.74 Å, 4 Rh at 2.77 Å and 6 Sc (1 at 3.15, 4 at 3.17 and 1 at 3.27 Å)", "Ni": "8 Sc at 2.74 Å, 4 Ni at 3.17 Å and 2 Rh at 3.21 Å", "Rh": "8 Sc at 2.77 Å, 4 Rh at 3.17 Å and 2 Ni at 3.21 Å"}, "lowest_mixture_of_other_formulas": [{"formula": "ScNi", "space_group": "Pm-3m", "share_of_atoms": 0.5, "formation_energy_eV_per_atom": -0.466, "structure_is_from": "the Materials Project"}, {"formula": "ScRh", "space_group": "Pm-3m", "share_of_atoms": 0.5, "formation_energy_eV_per_atom": -1.075, "structure_is_from": "the Materials Project"}], "energy_above_that_mixture_meV_per_atom": 10}, "structure": {"cell": {"a": 3.167, "c": 6.415}, "sites": [["Sc", "2g", 0, 0, 0.2451], ["Ni", "1c", 0.5, 0.5, 0], ["Rh", "1d", 0.5, 0.5, 0.5]], "relaxed_in": "r²SCAN", "before_relaxation": {"source": "a calculated one from the Alexandria database", "space_group": "P4/mmm", "cell": {"a": 3.182, "c": 6.497}, "sites": [["Sc", "2g", 0, 0, 0.2458], ["Ni", "1c", 0.5, 0.5, 0], ["Rh", "1d", 0.5, 0.5, 0.5]]}}, "notes_on_the_results": {"notes": ["Another structure of this formula, one from the Materials Project in space group Fm-3m, lies 10 meV per atom above the crystal.", "No lower state came from starting with parallel or opposed spins."]}, "run_times": {"relaxation_and_ground_state": ["The learned potential PET-OMat, first guess at the structure, which DFT may not use (4 atoms): 11 s on 4 vCPUs (AMD EPYC).", "r²SCAN single point, 10 runs: from 5 s (4 atoms, 512 k-points, light settings) to 21 s (8 atoms, 256 k-points, spin-polarised, light settings) on 4 vCPUs (AMD EPYC), summing to 1.7 min.", "r²SCAN relaxation (4 atoms, 512 k-points, 6 steps): 11 s on 4 vCPUs (AMD EPYC).", "r²SCAN relaxation (4 atoms, 3,150 k-points, 6 steps): 13 s on 16 vCPUs (AMD EPYC).", "r²SCAN single point with band energies (4 atoms, 648 k-points, bands at 306 k-points): 13 s on 4 vCPUs (AMD EPYC).", "Together these used 13 vCPU-minutes."]}}